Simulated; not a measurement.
{"material": "amorphous SiO₂/largely crystalline HfO₂ with an oxide layer of 50% Mo and 50% Tm", "family": "dipole layers between amorphous silica and largely crystalline hafnia", "design": {"dopant": "Mo", "codopant": "Tm", "share": 50}, "added_cations_1e14_per_cm2": {"Mo": 3.63, "Tm": 3.63}, "method": "Learned potentials made this structure. NEP89 quenched the two films, and PET-MAD relaxed them, and then, with every mass set to 25 u, melted the middle of the stack at 5000 K, held it at 3200 K for 4.5 ps, cooled it to 1400 K in 9 ps and then to 100 K, and relaxed it. r²SCAN in our DFT code at 500 eV (PAW, Γ point, dipole correction) then relaxed it for up to 12 steps, towards 0.12 eV/Å. Atoms tagged 0 stayed where the potentials put them, and those tagged 2 moved as one body. The undoped stacks' and crystalline oxides' values were calculated beforehand in our DFT code, with the same PAW files. A threshold shift is the vacuum step of a blank, which is the same stack with a layer of HfO₂, less this stack's. The learned potential is poor for open 4f shells, so it melted Lu in place of Tm, and only the DFT relaxation tells the two apart. There Tm is trivalent, with its 4f electrons held in the core, so their levels are left out of the gap.", "check_against_measurements": "This method missed its check: for six elements, differences between mean shifts were 0.32 V off, where 0.25 was allowed and predicting no change gives 0.44. That supports a large change's direction, and not its size. The other quantities are unchecked. No measured shift was compared for Mo. No measured shift was compared for Tm.", "limits": "There is no silicon channel, gate metal or fixed charge, and the layer was put at the interface by hand. The potentials have no explicit long-range electrostatics. PET-MAD's energies favour large dipoles more than r²SCAN's do, so it probably exaggerates differences between layers. The slab's free faces can set its gap. The melt's height is fixed by an assumed volume for each oxide, which the added thickness mostly repeats.", "note": "This is one small glass. Its step scatters from glass to glass by 0.6 to 1.2 V, depending on the layer, so only the mean of many is a prediction. A state's shares are as our DFT code divides it among the atoms, and another division would give other shares.", "caution": "Some of these results are doubtful; see the notes after them.", "zero_of_the_shifts": "The blank only adds HfO₂ to HfO₂, which should shift nothing, yet its vacuum step lies 0.26 ± 0.05 V from that of the stack with no layer, for an unknown cause. So the zero of these shifts is unsure by about that much, and those from the blank were mostly more negative than the measured ones. This layer's mean shift is negative from the blank and positive from the stack with no layer, so the calculation doesn't show which way it moves a threshold.", "threshold_shift_of_all_cells_V": {"mean": -0.023, "standard_error": 0.073, "cells": 126, "mean_from_the_stack_with_no_layer": 0.239}, "r2SCAN": {"vacuum_step_hafnia_less_silica_eV": -3.053, "slab_gap_eV": 1.878, "highest_filled_state_shares": {"O": 0.95, "Si": 0.03, "Hf": 0.0, "Mo": 0.01, "Tm": 0.01}, "lowest_empty_state_shares": {"O": 0.36, "Si": 0.0, "Hf": 0.06, "Mo": 0.58, "Tm": 0.0}, "threshold_shift_V": 1.684, "largest_force_left_eV_per_angstrom": 0.051, "dopants": {"Mo": {"effective_coordination_number": 4.02, "oxygen_bond_angstrom": 1.801, "share_of_its_oxygens_on_Si": 0.11, "share_of_its_oxygens_on_Hf": 0.56}, "Tm": {"effective_coordination_number": 5.5, "oxygen_bond_angstrom": 2.213, "share_of_its_oxygens_on_Si": 0.38, "share_of_its_oxygens_on_Hf": 0.52}}, "Si_O_Si_bridges": 43, "oxygens_on_one_Si": 10, "O_O_bonds": 0}, "structure_from_the_learned_potentials": {"cell_angstrom": [10.5, 10.5, 30.0], "elements": "O O Si O O O O Si Si O O Si O O O Si O O Si Si Si O O Si O O O Si O O Si Si O O O O O Si Si O O O Si Si O O Si O O Si O O O O O O O O O Si O Si Si O O O O Si Si O O Si Hf O O O Hf Hf O O O Hf O Hf O Hf Hf O O Hf Hf O O O O Hf O O O O Hf Hf O Hf Hf O O O O O O O O O Hf Hf Hf Hf O O O O O Hf O O Hf O O O O Hf O O O Hf Hf O O O Hf O O O O O O Mo Mo Mo O Tm O Mo O O O O O O O O Tm O O Tm Tm O O O", "tags": "10001011101011000110110111110011001110110101000100010101111001010000100011221212111121222222212221121212211211221112122212211111111212221122122111111111111111111111111111", "positions_angstrom": [[9.718, 3.281, 9.868], [0.514, 7.755, 8.07], [7.578, 5.099, 6.109], [5.448, 2.96, 7.463], [10.381, 1.147, 11.24], [6.96, 9.418, 5.892], [4.664, 8.428, 17.44], [8.992, 4.653, 10.437], [2.472, 0.685, 9.318], [1.35, 4.02, 5.524], [1.221, 10.149, 12.927], [0.034, 3.964, 6.509], [1.24, 1.699, 9.108], [3.838, 9.794, 12.687], [3.249, 5.728, 5.755], [6.077, 6.374, 8.362], [7.47, 6.648, 5.535], [9.719, 5.946, 9.694], [10.256, 1.772, 9.78], [3.808, 7.034, 6.519], [6.054, 3.589, 10.457], [7.41, 4.422, 10.092], [5.039, 7.69, 5.69], [7.745, 0.627, 12.681], [1.131, 6.262, 12.317], [7.729, 0.601, 11.027], [6.261, 2.169, 9.786], [5.324, 6.604, 11.507], [6.71, 7.757, 7.796], [0.316, 5.029, 7.7], [6.571, 0.642, 9.841], [2.407, 9.76, 11.931], [4.504, 6.445, 7.893], [2.979, 3.756, 7.596], [9.018, 4.822, 12.036], [2.579, 0.454, 10.885], [10.326, 0.146, 15.787], [4.164, 3.02, 8.42], [4.88, 5.235, 15.918], [9.119, 10.378, 13.097], [4.05, 3.232, 5.272], [1.847, 6.2, 9.693], [5.555, 2.891, 5.856], [0.012, 0.694, 12.78], [9.461, 0.794, 8.703], [3.743, 1.508, 8.828], [9.966, 0.881, 7.173], [5.409, 10.207, 10.524], [0.534, 10.145, 6.861], [2.902, 4.169, 6.004], [2.411, 9.718, 8.6], [5.967, 6.496, 10.014], [6.595, 4.036, 5.344], [5.976, 5.942, 12.878], [0.008, 2.388, 6.896], [6.399, 10.288, 13.083], [5.764, 8.122, 12.045], [3.743, 6.368, 11.502], [2.156, 8.376, 11.172], [0.559, 6.25, 8.711], [9.084, 4.483, 5.943], [5.297, 9.69, 12.05], [1.488, 8.949, 7.514], [4.658, 3.999, 9.652], [8.576, 0.774, 6.363], [6.12, 1.372, 5.681], [6.996, 5.216, 7.644], [7.029, 0.372, 6.618], [2.168, 6.74, 11.216], [2.605, 8.134, 6.628], [6.599, 0.377, 8.242], [6.583, 7.89, 6.171], [0.905, 0.084, 20.788], [5.073, 8.935, 20.274], [6.6, 5.443, 24.72], [1.681, 0.195, 22.914], [6.099, 3.549, 20.686], [2.792, 8.942, 23.196], [0.138, 1.954, 13.749], [9.458, 3.694, 22.716], [8.51, 1.997, 16.986], [0.887, 3.797, 20.782], [8.087, 7.44, 13.268], [8.499, 1.943, 18.906], [4.158, 1.945, 24.684], [1.368, 7.19, 20.724], [0.206, 0.192, 24.301], [4.211, 0.196, 22.72], [9.407, 1.945, 24.675], [2.795, 1.945, 23.205], [8.042, 5.443, 23.192], [9.405, 5.448, 24.671], [6.602, 8.938, 24.721], [7.605, 9.014, 21.105], [1.349, 1.943, 24.728], [5.457, 0.19, 24.305], [4.209, 3.692, 22.721], [2.348, 5.355, 21.095], [4.994, 5.595, 17.551], [6.928, 3.691, 22.913], [8.838, 9.15, 19.372], [5.455, 7.19, 24.298], [4.747, 3.348, 18.84], [5.456, 3.691, 24.306], [8.044, 1.942, 23.198], [10.441, 5.776, 20.335], [5.019, 1.864, 20.831], [1.678, 3.693, 22.915], [2.888, 7.138, 19.372], [7.573, 1.939, 21.003], [9.456, 7.192, 22.709], [6.928, 0.192, 22.911], [7.241, 8.402, 15.556], [6.279, 6.143, 15.443], [9.282, 2.397, 15.14], [0.203, 3.693, 24.304], [3.376, 8.021, 15.832], [2.792, 5.445, 23.198], [1.348, 5.446, 24.722], [9.46, 0.197, 22.713], [3.096, 1.98, 17.121], [4.206, 7.19, 22.714], [6.601, 1.939, 24.724], [3.425, 9.146, 18.96], [8.808, 4.256, 14.731], [2.328, 0.485, 19.409], [6.117, 0.18, 20.612], [4.714, 0.427, 18.715], [7.342, 3.736, 19.083], [5.074, 5.374, 20.426], [2.085, 8.866, 17.396], [0.203, 7.192, 24.296], [2.379, 9.018, 21.063], [1.675, 7.193, 22.904], [4.158, 8.941, 24.671], [8.042, 8.942, 23.19], [8.712, 5.245, 19.41], [5.232, 3.847, 15.274], [6.926, 7.192, 22.903], [1.35, 8.94, 24.721], [3.554, 5.13, 19.13], [9.407, 8.944, 24.666], [4.157, 5.446, 24.676], [10.442, 8.66, 20.505], [7.372, 0.107, 19.018], [1.88, 5.235, 17.761], [1.127, 1.945, 21.386], [0.297, 9.02, 16.112], [0.477, 4.894, 16.719], [3.613, 1.894, 18.704], [0.745, 5.705, 15.222], [6.447, 7.361, 17.268], [0.385, 3.181, 16.389], [6.556, 7.6, 14.119], [5.817, 3.446, 12.009], [3.559, 6.082, 15.52], [9.467, 5.534, 17.506], [7.621, 5.381, 21.124], [9.846, 7.962, 15.138], [9.857, 0.491, 19.551], [7.75, 1.963, 13.643], [4.863, 8.316, 14.516], [6.755, 4.01, 13.732], [7.64, 7.189, 19.051], [9.816, 8.676, 17.719], [6.18, 7.194, 20.844], [9.917, 6.057, 13.456], [9.863, 3.431, 19.505], [2.408, 3.346, 19.532], [1.775, 8.66, 14.964]]}, "structure_after_r2SCAN": {"cell_angstrom": [10.5, 10.5, 30.0], "elements": "O O Si O O O O Si Si O O Si O O O Si O O Si Si Si O O Si O O O Si O O Si Si O O O O O Si Si O O O Si Si O O Si O O Si O O O O O O O O O Si O Si Si O O O O Si Si O O Si Hf O O O Hf Hf O O O Hf O Hf O Hf Hf O O Hf Hf O O O O Hf O O O O Hf Hf O Hf Hf O O O O O O O O O Hf Hf Hf Hf O O O O O Hf O O Hf O O O O Hf O O O Hf Hf O O O Hf O O O O O O Mo Mo Mo O Tm O Mo O O O O O O O O Tm O O Tm Tm O O O", "tags": "10001011101011000110110111110011001110110101000100010101111001010000100011221212111121222222212221121212211211221112122212211111111212221122122111111111111111111111111111", "positions_angstrom": [[9.799, 3.214, 9.977], [0.514, 7.755, 8.07], [7.578, 5.099, 6.109], [5.448, 2.96, 7.463], [10.415, 0.943, 11.208], [6.96, 9.418, 5.892], [5.281, 7.952, 17.274], [9.028, 4.588, 10.443], [2.505, 0.66, 9.344], [1.35, 4.02, 5.524], [1.253, 9.778, 12.818], [0.034, 3.964, 6.509], [1.269, 1.668, 9.154], [3.925, 9.576, 12.649], [3.249, 5.728, 5.755], [6.077, 6.374, 8.362], [7.47, 6.648, 5.535], [9.768, 5.897, 9.75], [10.288, 1.696, 9.806], [3.808, 7.034, 6.519], [6.075, 3.549, 10.431], [7.472, 4.318, 10.046], [5.039, 7.69, 5.69], [7.86, 0.528, 12.597], [1.346, 6.057, 12.188], [7.801, 0.517, 10.958], [6.214, 2.093, 9.847], [5.483, 6.569, 11.48], [6.71, 7.757, 7.796], [0.316, 5.029, 7.7], [6.587, 0.582, 9.833], [2.516, 9.579, 11.851], [4.504, 6.445, 7.893], [2.979, 3.756, 7.596], [8.999, 4.727, 12.064], [2.647, 0.368, 10.91], [10.849, -0.39, 15.712], [4.164, 3.02, 8.42], [5.488, 4.919, 15.775], [9.166, 10.172, 13.052], [4.05, 3.232, 5.272], [1.924, 6.12, 9.583], [5.555, 2.891, 5.856], [0.104, 0.39, 12.702], [9.461, 0.794, 8.703], [3.743, 1.508, 8.828], [9.966, 0.881, 7.173], [5.453, 10.123, 10.522], [0.534, 10.145, 6.861], [2.902, 4.169, 6.004], [2.411, 9.718, 8.6], [6.09, 6.433, 9.994], [6.595, 4.036, 5.344], [6.176, 5.891, 12.812], [0.008, 2.388, 6.896], [6.471, 10.302, 13.049], [6.009, 8.074, 11.983], [3.91, 6.319, 11.455], [2.302, 8.244, 11.007], [0.559, 6.25, 8.711], [9.084, 4.483, 5.943], [5.403, 9.6, 12.048], [1.488, 8.949, 7.514], [4.686, 3.99, 9.645], [8.576, 0.774, 6.363], [6.12, 1.372, 5.681], [6.996, 5.216, 7.644], [7.029, 0.372, 6.618], [2.34, 6.619, 11.085], [2.605, 8.134, 6.628], [6.599, 0.377, 8.242], [6.583, 7.89, 6.171], [1.62, -0.483, 20.591], [5.772, 8.354, 20.101], [7.345, 4.852, 24.529], [2.426, -0.396, 22.723], [6.81, 2.997, 20.502], [3.537, 8.351, 23.005], [0.383, 1.609, 13.694], [10.203, 3.102, 22.524], [9.035, 1.542, 16.845], [1.613, 3.208, 20.568], [8.425, 7.307, 13.053], [9.2, 1.373, 18.744], [4.903, 1.354, 24.493], [2.068, 6.601, 20.542], [0.951, -0.399, 24.11], [4.956, -0.395, 22.529], [10.152, 1.354, 24.484], [3.54, 1.354, 23.014], [8.787, 4.851, 23.001], [10.15, 4.857, 24.48], [7.347, 8.347, 24.529], [8.298, 8.436, 20.94], [2.094, 1.352, 24.537], [6.202, -0.402, 24.114], [4.954, 3.101, 22.53], [3.055, 4.783, 20.921], [5.665, 5.19, 17.412], [7.673, 3.1, 22.722], [9.546, 8.572, 19.23], [6.2, 6.599, 24.107], [5.481, 2.812, 18.585], [6.201, 3.1, 24.115], [8.789, 1.351, 23.006], [11.142, 5.178, 20.181], [5.721, 1.306, 20.61], [2.424, 3.102, 22.723], [3.558, 6.564, 19.173], [8.284, 1.348, 20.818], [10.201, 6.601, 22.518], [7.673, -0.4, 22.719], [7.676, 8.196, 15.417], [6.819, 5.903, 15.23], [9.568, 2.201, 15.012], [0.948, 3.102, 24.112], [3.908, 7.666, 15.697], [3.537, 4.854, 23.007], [2.093, 4.854, 24.531], [10.205, -0.394, 22.522], [3.783, 1.378, 16.978], [4.951, 6.599, 22.523], [7.346, 1.348, 24.533], [4.093, 8.593, 18.786], [9.261, 4.084, 14.694], [3.078, -0.052, 19.287], [6.809, -0.406, 20.408], [5.449, -0.148, 18.538], [8.052, 3.174, 18.926], [5.762, 4.783, 20.266], [2.675, 8.397, 17.291], [0.948, 6.601, 24.104], [3.082, 8.425, 20.894], [2.42, 6.602, 22.712], [4.904, 8.35, 24.479], [8.787, 8.351, 22.999], [9.419, 4.683, 19.222], [5.852, 3.545, 15.133], [7.671, 6.601, 22.712], [2.095, 8.349, 24.529], [4.268, 4.582, 18.91], [10.152, 8.352, 24.474], [4.902, 4.854, 24.484], [11.153, 8.088, 20.344], [8.078, -0.483, 18.837], [2.607, 4.588, 17.549], [1.779, 1.367, 21.229], [0.804, 8.495, 15.938], [1.159, 4.41, 16.507], [4.381, 1.336, 18.534], [1.362, 5.302, 15.046], [7.136, 7.001, 17.092], [0.882, 2.733, 16.129], [6.948, 7.462, 13.957], [5.882, 3.46, 11.992], [4.148, 5.744, 15.416], [10.213, 5.069, 17.382], [8.331, 4.797, 20.952], [10.246, 7.504, 14.966], [10.577, -0.092, 19.35], [8.034, 1.887, 13.495], [5.281, 8.213, 14.417], [7.207, 3.968, 13.464], [8.322, 6.617, 18.905], [10.417, 8.034, 17.566], [6.885, 6.605, 20.667], [10.254, 5.815, 13.453], [10.576, 2.853, 19.303], [3.164, 2.759, 19.382], [2.25, 8.211, 14.808]]}, "notes_on_the_results": {"known_limit": "Where our DFT code holds a lanthanide's 4f shell in the core, it uses pslibrary's PAW files with an added f projector. That projector was set by agreement with VASP, so a repeat in VASP isn't wholly independent. "}, "run_times": ["melt and quench of 2 cells with the learned potential PET-MAD, 64 runs (170 atoms): 2,460 to 6,256 s each on 4 vCPUs (AMD EPYC, Intel Xeon).", "r²SCAN relaxation in our DFT code, 127 runs (170 atoms): 142 to 1,276 s each on 16 vCPUs (AMD EPYC, Intel Xeon).", "HSE06 single point in our DFT code, 4 runs (170 atoms): 620 to 1,234 s each on 16 vCPUs (AMD EPYC, Intel Xeon)."]}